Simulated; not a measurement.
{"formula": "SrScGe", "space_group": "P4/nmm", "property": "electric field gradients and quadrupole couplings", "method": {"name": "r²SCAN", "program": "dft", "known_error": "In our tests on 74 crystals, none a known magnet or with a U, 83 quadrupole couplings lay typically 10% from the measured ones, but small ones can be far off, and in four salts with nearly degenerate d orbitals Fe's Mössbauer splittings were mostly 1.6 to 3 times too large."}, "notes": ["The gradients are for atoms at rest. Vzz is the tensor's principal value of largest size. A coupling is the size of eQVzz/h, for the isotope's tabulated quadrupole moment Q (Stone, IAEA, INDC(NDS)-0833, 2021).", "The gradients are those of the magnetic state, whose order, uneven filling of the orbitals or slight distortion can give a site a gradient or an asymmetry that the structure's symmetry forbids. Where it makes a site's atoms differ, the largest is given. An NQR line leaves out the hyperfine field of that order, which would split it.", "The remaining notes are on the crystal's structure and ground state.", "r²SCAN can give a metal moments that are too large, or that the real one lacks, and can choose the wrong order."], "caution": "Some of these results are doubtful; see the notes after them.", "values": {"sites": {"Sr": {"Vzz_1e21_V_per_m2": -1.32, "asymmetry": 0.0, "isotope": "87Sr", "quadrupole_coupling_size_MHz": 9.74, "highest_NQR_line_MHz": 1.62}, "Sc": {"Vzz_1e21_V_per_m2": 0.95, "asymmetry": 0.0, "Vzz_axis": "along c", "isotope": "45Sc", "quadrupole_coupling_size_MHz": 5.03, "highest_NQR_line_MHz": 1.08}, "Ge": {"Vzz_1e21_V_per_m2": 2.91, "asymmetry": 0.0, "isotope": "73Ge", "quadrupole_coupling_size_MHz": 13.8, "highest_NQR_line_MHz": 2.29}}}, "structure": {"origin_choice": 2, "cell": {"a": 4.543, "c": 7.994}, "sites": [["Sr", "2c", 0.25, 0.25, 0.3512], ["Sc", "2a", 0.75, 0.25, 0], ["Ge", "2c", 0.25, 0.25, 0.7811]], "relaxed_in": "r²SCAN", "starting_structure": "a calculated one from the Alexandria database"}, "ground_state": {"method": "r²SCAN", "program": "dft", "energy_above_hull_meV_per_atom": 36, "magnetic_order": "ferromagnetic", "kind_of_order_is_decided_in_this_method": false}, "notes_on_the_results": {"notes": ["At Sr and Ge, a coarser mesh of k-points may change the gradient by up to a quarter, or by 0.04 × 10²¹ V/m² where it is small.", "The remaining notes are on the crystal's structure and ground state.", "The magnetic order is undecided, since the lowest states are too close to rank with confidence."]}, "run_times": {"this_property": ["r²SCAN single point with electric field gradients, 2 runs (6 atoms, spin-polarised): 18 s (1,152 k-points) and 34 s (2,268 k-points) on 16 vCPUs (AMD EPYC)."]}}